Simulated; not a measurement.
{"formula": "Hf2PdAl3", "space_group": "P6_3/mmc", "property": "optical response and colour of a metal", "method": {"name": "r²SCAN", "program": "dft", "known_error": "In our tests on 21 metals, its reflectance near 633 nm missed the measured one by 4 percentage points in the median, but by 19 to 28 in copper, TiN and AuAl₂, and in an earlier test by 38 in VN."}, "notes": ["The spectrum is that of independent particles, without local fields or spin–orbit coupling. The free electrons' damping isn't calculated, but taken as 0.1 eV. The transitions between bands are smeared by 0.1 eV, and their lifetimes, which would smooth peaks and dips, are left out.", "A reflectance is a flat surface's at normal incidence, and the colour is that of its mirror reflection in daylight. They and ε are means over polarisations. The film is free-standing and has that mean ε, and the sunlight is AM1.5G. The sphere is far smaller than the wavelength, and a value for a range is a mean over photon energy.", "These are the figures of the magnetic order that is given, and can change much with that order. The plasma energy and colour can be far off if the moments are false.", "The lowest plasmon is taken as the first energy at which ε₁ rises through zero with an ε₂ under 2, or under 5 if that zero is sharp. The strongest peak of energy loss can lie far higher. Over 8 eV ε₁ often grazes zero, so the plasmon can be many eV wide, and another zero could have counted. Its energy hasn't been tested against measurement."], "caution": "The crystal's structure or ground state is in some doubt; see the notes after the results.", "values": {"unscreened_plasma_energy_of_free_electrons_eV": 3.58, "least_unscreened_plasma_energy_over_polarisations_eV": 3.0, "polarisation_of_plasmon_and_onset": "along c", "lowest_plasmon_eV": 18.2, "interband_onset_eV": null, "reflectance_percent": {"450 nm": 46, "550 nm": 52, "633 nm": 52, "650 nm": 51}, "permittivity_at_633_nm": {"ε1": 2.0, "ε2": 20}, "interband_ε2": {"0.5 eV": 64, "0.75 eV": 49, "1 eV": 32, "1.25 eV": 24, "1.5 eV": 21, "2 eV": 19, "3 eV": 13, "5 eV": 9.5}, "colour_CIELAB": {"L*": 77, "a*": -2, "b*": 5, "C*": 5}, "sunlight_absorbed_by_an_opaque_piece_percent": 44, "daylight_through_a_10_nm_film_percent": 25, "width_of_hyperbolic_range_eV": 0.0, "absorption_of_a_small_sphere_in_water_um2_per_um3": {"400 to 700 nm": 16, "700 to 1350 nm": 6.2}, "mean_interband_ε2_from_800_to_2500_nm": 36}, "structure": {"cell": {"a": 5.304, "c": 8.315}, "sites": [["Hf", "4f", "1/3", "2/3", 0.0672], ["Pd", "2a", 0, 0, 0], ["Al", "6h", 0.8304, 0.6608, 0.25]], "relaxed_in": "r²SCAN", "starting_structure": "a calculated one from the Materials Project"}, "ground_state": {"method": "r²SCAN", "program": "dft", "energy_above_hull_meV_per_atom": 0, "magnetic_order": "ferromagnetic", "kind_of_order_is_decided_in_this_method": false}, "notes_on_the_results": {"notes": ["The free electrons' plasma energy is 3.58 eV (3.0 across c and 4.5 along c). The plasmon is given for light polarised along c, where the crystal conducts best. That polarisation's ε₁ first rises through zero at 1.71 eV, but with an ε₂ of 19 that is too damped to count as a plasmon. The lowest zero that is sharp, or has little loss, is the plasmon at 18.20 eV.", "For light polarised along c, the ε₂ of the transitions between bands is already over 1 at 0.3 eV, the lowest energy that is looked at, so no onset is given. A clear window, in which it stays under 1 just above the plasmon, is looked for only where the plasmon lies under 5 eV.", "At 633 nm, by axis, ε is 3.2 + 19i across c and −0.36 + 21i along c. Depending on the polarisation, it reflects 50% across c and 55% along c, a contrast of 5 points.", "The absorption of a small sphere of it in water has no strong, clear peak between 0.5 and 5 eV, but rises to 50 μm² per μm³ by 5 eV. The sphere's plasmon needs ε₁ near −3.5 and a small ε₂.", "From 2.60 eV to 3.13 eV, ε₁ is negative for one polarisation and positive for another, and that is the widest of several such stretches. But to count as hyperbolic it has to be larger in size than ε₂ in both, and no such range is 0.05 eV wide. Within that stretch it comes nearest at 2.71 eV, where ε is 0.91 + 13i across c and −0.90 + 13i along c.", "The remaining notes are on the crystal's structure and ground state.", "The magnetic order is undecided, since the lowest states are too close to rank with confidence. DFT often gives a metal weak moments that the real one lacks, so this one's may not be real."]}, "run_times": {"this_property": ["r²SCAN single point with independent-particle optics (12 atoms, 600 k-points, 173 bands, k·p interpolation between the k-points, spin-polarised): 98 s on 16 vCPUs (AMD EPYC)."]}}